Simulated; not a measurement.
{"formula": "Ba4Bi2O", "space_group": "I4/mmm", "property": "surface energy and band edges", "of": {"face": "(1 0 1)", "termination": "half a plane of BaO, with Ba at 0.86 Å beneath it as cut"}, "method": {"name": "r²SCAN+rVV10 on a slab", "program": "dft"}, "notes": ["The cut leaves half of one plane on each side, and a face that ends in a whole plane can have very different values.", "The cut breaks 11.8 Ba–Bi (3.68 to 3.78 Å) and 3.9 Ba–O (2.64 to 3.13 Å) bonds per nm², for the two new faces together.", "The slab is bare and stoichiometric. A learned potential (PET-OMat) chose its cut and starting positions, from which r²SCAN+rVV10 relaxed it, with its middle held.", "The values leave out spin–orbit coupling.", "The remaining notes are on the crystal's structure and ground state.", "The ground state's two gaps alone don't show whether spin–orbit coupling has inverted the bands.", "Without spin–orbit coupling, the gap in r²SCAN+rVV10 of a compound of Pb, Bi or Po can be far wider than the real one, as it is in PbTe and Bi₂Te₃.", "With spin–orbit coupling a gap in r²SCAN+rVV10 is usually too narrow, unless the bands are inverted, so it needn't be nearer the real one than the gap without."], "caution": "Some of these results are doubtful; see the notes after them.", "values": {"surface_energy_J_per_m2": null, "ionisation_energy_eV": null, "electron_affinity_eV": null}, "structure": {"cell": {"a": 5.285, "c": 18.475}, "sites": [["Ba", "4c", 0, 0.5, 0], ["Ba", "4e", 0, 0, 0.1693], ["Bi", "4e", 0, 0, 0.3615], ["O", "2a", 0, 0, 0]], "relaxed_in": "r²SCAN+rVV10", "starting_structure": "a calculated one from the Open Quantum Materials Database", "slab": {"atoms": 56, "thickness_A": 20.3, "surface_cell": {"a": 5.29, "b": 19.22, "gamma": 90.0}}}, "ground_state": {"method": "r²SCAN+rVV10", "program": "dft", "energy_above_hull_meV_per_atom": 0, "magnetic_order": "none"}, "notes_on_the_results": {"notes": ["More than 3.5 Å below the face, neighbouring atoms move 0.5 Å against each other as the slab relaxes, so it may no longer be a piece of this crystal. So its figures are unreliable, and none is given as a value."], "on_the_method": {"known_error": "None applies, since it gives no value."}}, "run_times": {"this_property": ["The learned potential PET-OMat, first guess at the structure, which DFT may not use (7 atoms): 7 s on 4 vCPUs (AMD EPYC).", "The learned potential PET-OMat, screening and relaxations of candidate slabs, 3 runs (at most 128 atoms): from 49 s (1 face) to 3.1 min (14 faces) on 16 vCPUs (AMD EPYC), summing to 5.2 min.", "r²SCAN+rVV10 relaxation in a fixed cell, 10 runs (cell with vacuum): from 13 s (14 atoms, 25 k-points, 6 steps) to 2.5 min (84 atoms, 6 k-points, 7 steps) on 16 vCPUs (AMD EPYC), summing to 13 min.", "r²SCAN+rVV10 single point, 5 runs: from 14 s (14 atoms, 16 k-points, cell with vacuum) to 29 s (14 atoms, 84 k-points) on 4 vCPUs (AMD EPYC), summing to 1.7 min.", "r²SCAN+rVV10 single point, 12 runs: from 8 s (14 atoms, 81 k-points) to 2.0 min (84 atoms, 9 k-points, cell with vacuum) on 16 vCPUs (AMD EPYC), summing to 9.3 min.", "r²SCAN+rVV10 single point with band energies, 5 runs (cell with vacuum): from 20 s (21 atoms, 36 k-points, bands at 17 k-points) to 4.0 min (84 atoms, 9 k-points, bands at 14 k-points) on 16 vCPUs (AMD EPYC), summing to 11 min.", "r²SCAN+rVV10 single point with band energies, 2 runs (7 atoms, bands at 1 k-point): 6 s (64 k-points) and 7 s (75 k-points) on 4 vCPUs (AMD EPYC).", "HSE06 single point with band energies (7 atoms, 75 k-points, bands at 2 k-points): 19 s on 16 vCPUs (AMD EPYC).", "HSE06 single point, 2 runs (cell with vacuum): 23 s (14 atoms, 16 k-points) and 4.3 min (56 atoms, 4 k-points) on 16 vCPUs (AMD EPYC).", "Together these used 12 vCPU-hours.", "These runs were for 5 cuts of its faces together."]}}